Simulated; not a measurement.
{"formula": "Ti3VC4", "space_group": "Cmmm", "property": "thermal expansion", "method": {"name": "the quasi-harmonic approximation to first order (Grüneisen's relation), by finite displacements in r²SCAN", "program": "The DFT code for the forces and stresses, with our own scripts for the phonons and their sums", "known_error": "In our test of r²SCAN on 24 metals, mostly elements, the mean coefficient near 300 K was typically 10% from the measured one, and nine in ten were within 27%, while along an axis r²SCAN and PBEsol differed by up to 7 × 10⁻⁶/K in seven metals, and by 17 in a layered one."}, "notes": ["The phonons are frozen waves at 4 special wavevectors, in supercells of up to 16 atoms, with the crystal pulled and pushed by up to 0.8%.", "The modes and the stiffness are kept as at 0 K, so above 300 K a real crystal's coefficient usually rises further than these do.", "The full quasi-harmonic approximation, which lets the crystal soften as it swells and here, as a simplification, takes each frequency as a straight line in the strain, is no surer than the first order.", "In our test, a finer set of wavevectors typically moved the Grüneisen parameter of a group of modes by under 0.1, but by up to 0.4, and its mean frequency by up to 6%.", "The listed modes are at the volume of 0 K, and their Grüneisen parameters are for pressure from all sides. A single mode's is less sure than a group's, above all at a low frequency.", "In a metal the axes are much less sure than their mean.", "Left out are defects, melting and other changes of phase, and any anharmonicity beyond the modes' shift with strain.", "A mean coefficient is over the directions, and at one temperature unless a range is named. The bulk moduli are Reuss's bound. Those at 0 and 300 K are the static lattice's at those temperatures' volumes, so they have only the softening that comes from swelling. The modes are grouped by frequency, and their Grüneisen parameters are weighted by heat capacity. Those, the thermal pressures and any compliances are at the volume of 0 K with zero-point motion, and the mean coefficient is the thermal pressure over three times the modulus there.", "Wavevectors q are in the reciprocal axes of the conventional cell. After ≡ comes the shortest equivalent one."], "values": {"mean_linear_expansion_at_300_K_1e-6_per_K": 6.8, "expansion_by_axis_at_300_K_1e-6_per_K": {"a": 6.6, "b": 7.4, "c": 6.4}, "thermal_pressure_by_axis_at_300_K_MPa_per_K": {"a": 5.4, "b": 5.8, "c": 5.3}, "compliances_at_0_K_per_TPa": {"S11": 2.08, "S22": 2.01, "S33": 2.08, "S12": -0.39, "S13": -0.45, "S23": -0.39}, "mean_linear_expansion_by_temperature_1e-6_per_K": {"100 K": 2.2, "200 K": 5.1, "300 K": 6.8, "400 K": 7.7, "500 K": 8.2, "700 K": 8.7, "1000 K": 9.1, "1300 K": 9.2}, "mean_linear_expansion_from_300_to_1000_K_1e-6_per_K": 8.4, "fully_quasi_harmonic_expansion_at_300_K_1e-6_per_K": 7.0, "electrons_part_of_expansion_1e-6_per_K": 0.1, "mean_gruneisen_parameter_at_300_K": 1.87, "mean_frequency_by_half_of_the_modes_cm-1": {"lower": 278, "upper": 597}, "gruneisen_parameter_by_half_of_the_modes": {"lower": 2.1, "upper": 1.5}, "part_of_mean_expansion_by_half_of_the_modes_1e-6_per_K": {"lower": 4.7, "upper": 2.0}, "thermal_pressure_at_300_K_MPa_per_K": 5.5, "zero_point_swelling_percent_of_volume": 0.78, "volume_at_300_K_Å3_per_atom": 9.89, "density_at_300_K_g_per_cm3": 5.09, "static_bulk_modulus_GPa": 276, "bulk_modulus_at_0_K_GPa": 269, "bulk_modulus_at_300_K_GPa": 267, "heat_capacity_at_constant_pressure_at_300_K_J_per_K_mol_atoms": 17.7, "specific_heat_at_300_K_J_per_g_K": 0.584, "electrons_part_of_heat_capacity_J_per_K_mol_atoms": 0.2, "calculated_wavevectors": [{"at": "q = (1/2, 1/2, 0)", "percent_of_zone": 25.0, "modes_as_cm-1_and_gruneisen_parameter": [[122, 5.1], [145, 3.2], [176, 2.13], [176, 2.11], [234, 2.39], [247, 2.35], [282, 1.79], [283, 1.79], [294, 1.51], [303, 1.54], [356, 1.61], [385, 1.56], [491, 1.7], [508, 1.74], [537, 1.69], [547, 1.59], [578, 1.53], [583, 1.5], [598, 1.38], [605, 1.45], [610, 1.4], [622, 1.33], [667, 1.22], [680, 1.23]]}, {"at": "q = (1, 0, 0) ≡ (0, 1, 0)", "percent_of_zone": 25.0, "modes_as_cm-1_and_gruneisen_parameter": [[167, 4.3], [209, 0.9], [211, 0.87], [213, 0.82], [218, 1.21], [235, 2.59], [246, 2.59], [282, 0.97], [289, 1.77], [302, 2.22], [357, 1.63], [401, 1.48], [498, 2.1], [502, 2.08], [517, 1.75], [557, 1.82], [558, 1.82], [577, 1.45], [613, 1.61], [630, 1.26], [634, 1.32], [676, 1.26], [690, 1.15], [706, 1.15]]}, {"at": "q = (1/2, 1/2, 1/2)", "percent_of_zone": 25.0, "modes_as_cm-1_and_gruneisen_parameter": [[194, 4.43], [225, 3.13], [231, 2.89], [267, 2.02], [284, 1.93], [285, 1.83], [296, 1.65], [302, 1.88], [340, 1.52], [382, 1.45], [382, 1.58], [390, 1.48], [526, 1.46], [538, 1.56], [555, 1.51], [560, 1.47], [598, 1.41], [602, 1.4], [613, 1.37], [613, 1.35], [631, 1.18], [645, 1.31], [678, 1.23], [680, 1.22]]}, {"at": "q = (1, 0, 1/2)", "percent_of_zone": 25.0, "modes_as_cm-1_and_gruneisen_parameter": [[188, 3.97], [216, 3.21], [220, 3.01], [256, 2.2], [281, 1.83], [288, 1.77], [292, 1.65], [303, 1.26], [347, 1.8], [352, 1.77], [442, 1.36], [458, 1.3], [508, 1.63], [534, 1.58], [539, 1.58], [558, 1.54], [565, 1.52], [586, 1.6], [610, 1.25], [611, 1.4], [612, 1.26], [615, 1.38], [719, 1.19], [758, 1.1]]}]}, "structure": {"cell": {"a": 6.057, "b": 8.547, "c": 3.025}, "sites": [["Ti", "2a", 0, 0, 0], ["Ti", "4f", 0.25, 0.25, 0.5], ["V", "2b", 0.5, 0, 0], ["C", "4h", 0.2564, 0, 0.5], ["C", "4i", 0, 0.2533, 0]], "relaxed_in": "r²SCAN", "starting_structure": "a calculated one from the Alexandria database"}, "ground_state": {"method": "r²SCAN", "program": "dft", "energy_above_hull_meV_per_atom": 14, "magnetic_order": "none"}, "notes_on_the_results": {"notes": ["The wavevectors were chosen by the learned potentials PET-OMAD and PET-MAD, which give 4.1 and 7.3 × 10⁻⁶/K for the mean coefficient at 300 K, on structures that the potentials relaxed and DFT didn't. In our tests such a set typically missed a denser one's mean coefficient by 1%, and one time in ten by 4%, and an axis by three times as much.", "No mode at these wavevectors has a negative Grüneisen parameter.", "In DFT the crystal has no imaginary mode at the wavevectors that were calculated for these numbers, near the volume that zero-point motion gives it. The electrons are smeared by 0.25 eV, which can hide an instability that comes from states near the Fermi level. The crystal is stable throughout the zone in the learned potentials PET-OMAD, PET-MAD and PET-OMat, on structures that the potentials relaxed and DFT didn't.", "A separate calculation of its harmonic spectrum, by frozen waves, found no imaginary mode at its own wavevectors."]}, "run_times": {"this_property": ["The learned potential PET-OMAD, relaxation, and quasi-harmonic phonons in supercells (8-atom unit cell): 64 s on 4 vCPUs (Intel Xeon).", "The learned potential PET-MAD, relaxation, and quasi-harmonic phonons in supercells (8-atom unit cell): 80 s on 4 vCPUs (Intel Xeon).", "The learned potential PET-OMat, relaxation, and quasi-harmonic phonons in supercells (8-atom unit cell): 62 s on 4 vCPUs (Intel Xeon).", "r²SCAN single point, 20 runs (8 atoms, 1,024 k-points): 17 to 30 s each on 4 vCPUs (Intel Xeon), summing to 8.1 min.", "r²SCAN single point, 144 runs (16 atoms): from 8 s (192 k-points) to 47 s (168 k-points) on 16 vCPUs, summing to 56 min.", "Together these used 16 vCPU-hours."]}}